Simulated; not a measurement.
{"formula": "GdPdBi", "space_group": "F-43m", "property": "infrared spectrum", "method": {"name": "PBEsol, from the harmonic vibrations at Γ and the Born charges", "program": "dft", "known_error": "In our tests of r²SCAN on 200 measured infrared and Raman lines of 41 crystals, half of the frequencies were within 1.6% and nine in ten within 7%, soft ones worst, but no intensity was compared with a measurement; none of those tests was on a magnet or was in PBEsol."}, "notes": ["By symmetry, the optical modes are 2T2, seen in both Raman and infrared spectra.", "The magnetic order has less symmetry than the atoms, and the modes are averaged over its domains, so any splitting that it causes is left out.", "The lines are at their harmonic, transverse frequencies. Stability away from Γ wasn't calculated. Intensities are areas, averaged over directions and for a mole of the formula as it's written. A relative one has the largest as 100. Only the main shares of the kinetic energy are given.", "The remaining notes are on the crystal's structure and ground state.", "The ground state's two gaps alone don't show whether spin–orbit coupling has inverted the bands.", "Without spin–orbit coupling, the gap in r²SCAN+rVV10 of a compound of Pb, Bi or Po can be far wider than the real one, as it is in PbTe and Bi₂Te₃.", "With spin–orbit coupling a gap in r²SCAN+rVV10 is usually too narrow, unless the bands are inverted, so it needn't be nearer the real one than the gap without.", "r²SCAN+rVV10 can choose the wrong magnetic order, or give one to a crystal that really has none."], "caution": "Some of these results are doubtful; see the notes after them.", "structure": {"cell": {"a": 6.694}, "sites": [["Gd", "4a", 0, 0, 0], ["Pd", "4c", 0.25, 0.25, 0.25], ["Bi", "4b", 0.5, 0.5, 0.5]], "relaxed_in": "r²SCAN+rVV10", "starting_structure": "a calculated one from the Materials Project"}, "values": {"infrared_active_lines": 2, "strongest_line_cm-1": null}, "ground_state": {"method": "r²SCAN+rVV10", "program": "dft", "energy_above_hull_meV_per_atom": 0, "magnetic_order": "antiferromagnetic"}, "notes_on_the_results": {"notes": ["In r²SCAN+rVV10 the gap is under 0.3 eV, so the crystal was relaxed again in PBEsol. These results are for that crystal, and the structure that is given is the one from which it began. The new cell is 1.3% smaller, and its gap on the k-mesh is 0.10 eV. In PBEsol the gap is only 0.10 eV, just under our limit of 0.1 eV, below which the response to a field may not be converged. So the spectrum's numbers are only as calculated, and none but the number of lines counts as a value.", "The Born charges, as means over directions and each element's atoms, are 2.36 for Gd, −1.48 for Pd and −0.88 for Bi. A flat surface's strongest phonon polariton, at which the permittivity is −1, lies at 141 cm⁻¹.", "Spin–orbit coupling more than halves the gap in r²SCAN+rVV10, so these values, which leave it out, may be far off."]}, "run_times": {"this_property": ["PBEsol single point, 2 runs (6 atoms, spin-polarised): 7 s (64 k-points) and 25 s (784 k-points) on 4 vCPUs (Intel Xeon).", "PBEsol relaxation (6 atoms, 256 k-points, spin-polarised, 4 steps): 20 s on 4 vCPUs (Intel Xeon).", "PBEsol single point with band energies (6 atoms, 784 k-points, bands at 154 k-points, spin-polarised): 18 s on 16 vCPUs (Intel Xeon).", "PBEsol single point with band energies, 2 runs (6 atoms, 784 k-points, bands at 3 k-points, spin-polarised): 25 s each on 4 vCPUs (Intel Xeon).", "PBEsol DFPT Γ-point phonons, permittivity and Born charges with their ground state (6 atoms, 256 k-points, 2,048-point non-uniform k-mesh for the field's response in a reduced basis, spin-polarised): 3.7 min on 16 vCPUs (AMD EPYC).", "Together these used 71 vCPU-minutes."]}}